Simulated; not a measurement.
{"formula": "C6H16Br2GeP2", "space_group": "C2/c", "property": "band gap", "method": {"name": "HSE06, without phonons or spin–orbit coupling, but for the values that name the coupling", "program": "dft", "known_error": "In our tests on crystals of molecules or rare-gas atoms, HSE06's gap was 2 to 4.6 eV narrower than our G₀W₀'s and 3.8 narrower than one measured band gap, though 0.3 above one edge of absorption."}, "notes": ["HSE06's band edges were sought on its k-mesh, at points where the ground state's bands lie at or near their edges, and where its own levels pointed to a narrower gap. So a place that symmetry doesn't fix is usually taken from those bands, and is only rough.", "Coordinates of k are in the reciprocal axes of the conventional cell."], "values": {"band_gap_eV": 4.32, "gap_type": "indirect, but nearly direct", "valence_top_at": "zone-boundary point k = (0, 0, 0.5)", "conduction_bottom_at": "near k = (0.31, 0, 0.2)", "least_direct_gap_eV": 4.33, "least_direct_gap_at": "near k = (0.28, 0, 0.2)", "band_gap_with_spin_orbit_eV": 4.3}, "structure": {"cell": {"a": 9.603, "b": 10.838, "c": 12.281, "beta": 110.15}, "sites": [["Ge", "4e", 0, 0.0194, 0.25], ["C", "8f", 0.0323, 0.2195, 0.0239], ["C", "8f", 0.0783, 0.3321, 0.2473], ["C", "8f", 0.1915, 0.3177, 0.7925], ["P", "8f", 0.1111, 0.1913, 0.1777], ["H", "8f", 0.049, 0.1382, 0.9774], ["H", "8f", 0.0856, 0.2394, 0.5004], ["H", "8f", 0.0894, 0.2993, 0.0044], ["H", "8f", 0.0957, 0.4108, 0.1974], ["H", "8f", 0.1338, 0.3341, 0.7005], ["H", "8f", 0.1617, 0.3368, 0.3345], ["H", "8f", 0.1551, 0.2307, 0.819], ["H", "8f", 0.1696, 0.3932, 0.8434], ["Br", "8f", 0.2481, 0.0364, 0.4455]], "relaxed_in": "r²SCAN+rVV10", "starting_structure": "a measured one from the Crystallography Open Database"}, "ground_state": {"method": "r²SCAN+rVV10", "program": "dft", "energy_above_hull_meV_per_atom": 23, "band_gap_eV": 3.69, "magnetic_order": "none"}, "notes_on_the_results": {"notes": ["At their nearest, the two edges' k-points lie 0.22 Å⁻¹ apart.", "The gap with spin–orbit coupling is HSE06's, less the 0.02 eV that the coupling takes from the gap in r²SCAN on this structure."]}, "run_times": {"this_property": ["HSE06 single point with band energies (54 atoms, 9 k-points, bands at 7 k-points): 29 s on 16 vCPUs (AMD EPYC).", "r²SCAN single point, 2 runs (54 atoms): 8 s (18 k-points) and 12 s (75 k-points) on 16 vCPUs (AMD EPYC).", "r²SCAN single point with band energies, 3 runs (54 atoms, 18 k-points): from 11 s (bands at 27 k-points) to 17 s (bands at 53 k-points) on 16 vCPUs (AMD EPYC), summing to 39 s.", "r²SCAN+SOC single point with band energies (54 atoms, 18 k-points, with a search for the band edges over many further k-points): 42 s on 16 vCPUs (Intel Xeon).", "Together these used 35 vCPU-minutes.", "Of these, the runs added for a study of the band edges with spin–orbit coupling (methods run: r²SCAN, r²SCAN+SOC) used 27 vCPU-minutes.", "A calculation may also rest on runs that weren't added for it."]}}